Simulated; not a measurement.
{"formula": "MgZrRhAl", "space_group": "F-43m", "property": "effective masses", "method": {"name": "r²SCAN without spin–orbit coupling or phonons, as the bare bands' conductivity masses, averaged over each edge's carriers at 300 K", "program": "The DFT code and BoltzTraP2 26.3.1", "known_error": "We have no test on the edges of a gap that may lie between d levels, whose masses depend strongly on the functional."}, "notes": ["The distance to the next band is the least at one k-point, among the states within 0.1 eV of the edge.", "Spin–orbit coupling splits a degenerate valence top, and in our tests on nine cubic crystals made the holes' density-of-states mass 1.8 times lighter.", "The remaining notes are on the crystal's structure and ground state.", "In an intermetallic compound, boride, carbide or silicide of a transition metal, the gap in r²SCAN can be too wide as well as too narrow."], "structure": {"cell": {"a": 6.43}, "sites": [["Mg", "4a", 0, 0, 0], ["Zr", "4c", 0.25, 0.25, 0.25], ["Rh", "4b", 0.5, 0.5, 0.5], ["Al", "4d", 0.75, 0.75, 0.75]], "relaxed_in": "r²SCAN", "starting_structure": "a calculated one from the Open Quantum Materials Database"}, "values": {"electron_mass_mₑ": 0.87, "electron_density_of_states_mass_mₑ": 1.9, "effective_density_of_conduction_states_at_300_K_per_cm3": 6.7e+19, "conduction_bottom_at": "X", "distance_to_the_next_conduction_band_eV": 0.88, "hole_mass_mₑ": 1.1, "hole_density_of_states_mass_mₑ": 4.7, "effective_density_of_valence_states_at_300_K_per_cm3": 2.5e+20, "valence_top_at": "L", "distance_to_the_next_valence_band_eV": 0.0}, "ground_state": {"method": "r²SCAN", "program": "dft", "energy_above_hull_meV_per_atom": 53, "magnetic_order": "none"}, "notes_on_the_results": {"notes": ["Two bands meet at the valence top, to within 5 meV."]}, "run_times": {"this_property": ["r²SCAN single point with band energies, 6 runs (4 atoms, 7×7×7 k-mesh): from 6 s (bands at 35 k-points) to 12 s (bands at 320 k-points) on 4 vCPUs (AMD EPYC), summing to 52 s.", "BoltzTraP2, band interpolation and Boltzmann transport (4 atoms, 3 bands, 555 irreducible k-points): 41 s on 4 vCPUs (AMD EPYC).", "Together these used 6.2 vCPU-minutes."]}}